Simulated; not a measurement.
{"material": "GaN with Sc on 37.5% of the cation sites, stress-free", "series": ["GaN with n Sc on cation sites, in a cell of 48 formula units, stress-free: the number n changes"], "method": "Plane-wave PAW DFT in our DFT code, with static nuclei, in a neutral periodic cell of 48 formula units, Ga30Sc18N48. Structures were searched with the learned potential PET-MAD, which also proposed the steps, and relaxed on r²SCAN+rVV10's forces at the k-point (¼, ¼, ¼). Values in r²SCAN, PBEsol and LDA are each relaxed again in that functional, on its own lattice, and HSE06's are single points on the r²SCAN+rVV10 structures. Energies, gaps and charges are taken on four k-points that include Γ, after a search for lower electronic states, which also tries spin in the main method, and in the others if the gap is narrow. A gap is between the last filled and the first empty level there, a defect's included. The smooth cutoff is centred at 570 eV, or 510 eV in HSE06. The cell's size and c/a are free, and it keeps its hexagonal or cubic shape. The cations are in one fixed quasi-random arrangement. Coordinations are Hoppe's effective ones, with their weighted bond lengths. The layered structure is the wurtzite's own cell, relaxed with each column's mean buckling held at zero, so it needn't be a minimum. Rock salt and zinc blende have a quasi-random arrangement of their own. Two cells' levels are lined up by the mean electrostatic potential at their N atoms. There is no vibrational, surface or interface energy.", "known_errors": ["The checks against measurements give mean differences, for r²SCAN+rVV10 unless another method is named. Our marks were set beforehand. A value's is in brackets, and changes between compositions or stresses have to be within 50% of their size, with 80% going the right way.", "The lattice constant a, against AlScN and GaScN films: 0.8% off on 13 values (mark 1%); the changes are 31% off; 9 of 9 go the right way. This met our marks.", "The ratio c/a, against AlScN, AlBN, GaScN and ZnMgO films: 0.9% off on 20 values (mark 1.5%); the changes are 33% off; 12 of 12 go the right way. This met our marks.", "The HSE06 gap, against AlScN, AlBN, AlYN and ZnMgO films: 12% off on 13 values (mark 10%); the changes are 39% off; 7 of 8 go the right way. This missed our marks.", "The dopant's share past which rock salt is lower than wurtzite, against where it first appears in films: 33% off on 4 values (mark 25%). This missed our marks. It's 49% against 35 to 40% in AlScN, 37% against 58% in ZnMgO, and 19% against 30% in AlCrN.", "Other dopants weren't checked, nor the effects of vacancies or strain.", "VASP's r²SCAN+rVV10 differs by 1% on 7 energies (of 339 meV per formula unit on average).", "In undoped crystals, on 33 energies (of 350 meV per formula unit on average), the differences from the RPA are 3% for r²SCAN+rVV10, 5% for r²SCAN, 9% for PBEsol, 6% for LDA and 4% for HSE06.", "A doped cell's stress-free phases are searched twice, the second time harder. So a lower form may remain.", "Another quasi-random arrangement of the dopants changed 36 energies between phases by 5% on average, and 27 meV per formula unit at most."], "energy_over_the_wurtzite_phase_meV_per_formula_unit": {"layered hexagonal (held flat)": {"r²SCAN+rVV10": 166.1, "r²SCAN": 178.3, "PBEsol": 148.9, "LDA": 145.9, "HSE06": 176.1, "methods_agree_on_the_sign": "yes"}, "rock salt": {"r²SCAN+rVV10": 295.9, "r²SCAN": 352.5, "PBEsol": 275.7, "LDA": 263.0, "HSE06": 357.6, "methods_agree_on_the_sign": "yes"}, "zinc blende": {"r²SCAN+rVV10": 65.9, "r²SCAN": 65.1, "PBEsol": 61.1, "LDA": 62.1, "HSE06": 70.1, "methods_agree_on_the_sign": "yes"}}, "lowest_of_these": {"r²SCAN+rVV10": "wurtzite", "r²SCAN": "wurtzite", "PBEsol": "wurtzite", "LDA": "wurtzite", "HSE06": "wurtzite"}, "changes": {"from": "GaN, stress-free", "the layered hexagonal (held flat) phase's energy over the wurtzite phase's, in meV per formula unit": {"r²SCAN+rVV10": -324.1, "r²SCAN": -317.1, "PBEsol": -319.2, "LDA": -341.1, "HSE06": -313.6, "methods_agree_on_the_sign": "yes"}, "the rock salt phase's energy over the wurtzite phase's, in meV per formula unit": {"r²SCAN+rVV10": -595.4, "r²SCAN": -594.6, "PBEsol": -584.8, "LDA": -617.6, "HSE06": -597.5, "methods_agree_on_the_sign": "yes"}, "the zinc blende phase's energy over the wurtzite phase's, in meV per formula unit": {"r²SCAN+rVV10": 52.2, "r²SCAN": 51.1, "PBEsol": 49.5, "LDA": 51.3, "HSE06": 51.2, "methods_agree_on_the_sign": "yes"}, "the wurtzite phase's gap, in eV": {"r²SCAN+rVV10": 0.6, "r²SCAN": 0.62, "PBEsol": 0.64, "LDA": 0.59, "HSE06": 0.51, "methods_agree_on_the_sign": "yes"}, "the wurtzite phase's last filled and first empty levels, in eV": {"HSE06": [-0.72, -0.21]}}, "phases": {"wurtzite": {"search": "PET-MAD relaxed 51 starts, of which 51 kept this phase, and r²SCAN+rVV10 refined 2.", "r²SCAN+rVV10": {"a_A": 3.315, "c_A": 5.191, "c_over_a": 1.566, "mean_u": 0.3878, "least_and_most_buckling_of_a_column_A": [0.46, 0.65], "volume_per_cation_site_A3": 24.7, "by_element": {"Ga": {"coordination": 4.0, "bond_A": 1.962, "bader_charge_e": 1.64}, "Sc": {"coordination": 4.0, "bond_A": 2.076, "bader_charge_e": 1.89}, "N": {"coordination": 3.9, "bond_A": 1.997, "bader_charge_e": -1.73}}}, "r²SCAN": {"a_A": 3.32, "c_A": 5.211}, "PBEsol": {"a_A": 3.314, "c_A": 5.191}, "LDA": {"a_A": 3.285, "c_A": 5.139}, "gap_eV": {"r²SCAN+rVV10": 2.97, "r²SCAN": 2.98, "PBEsol": 2.53, "LDA": 2.72, "HSE06": 3.77}}, "layered hexagonal (held flat)": {"r²SCAN+rVV10": {"a_A": 3.469, "c_A": 4.529, "c_over_a": 1.306, "mean_u": 0.5, "least_and_most_buckling_of_a_column_A": [0.0, 0.0], "volume_per_cation_site_A3": 23.6, "by_element": {"Ga": {"coordination": 4.1, "bond_A": 2.007, "bader_charge_e": 1.67}, "Sc": {"coordination": 4.7, "bond_A": 2.125, "bader_charge_e": 1.9}, "N": {"coordination": 4.3, "bond_A": 2.049, "bader_charge_e": -1.75}}}, "r²SCAN": {"a_A": 3.473, "c_A": 4.551}, "PBEsol": {"a_A": 3.47, "c_A": 4.522}, "LDA": {"a_A": 3.441, "c_A": 4.474}, "gap_eV": {"r²SCAN+rVV10": 2.08, "r²SCAN": 2.07, "PBEsol": 1.65, "LDA": 1.84, "HSE06": 2.83}, "last_filled_and_first_empty_levels'_shifts_from_the_wurtzite_phase_eV": {"HSE06": [0.91, -0.03]}}, "rock salt": {"search": "PET-MAD relaxed 51 starts, of which 51 kept this phase, and r²SCAN+rVV10 refined 2.", "r²SCAN+rVV10": {"a_A": 4.328, "volume_per_cation_site_A3": 20.26, "by_element": {"Ga": {"coordination": 5.9, "bond_A": 2.139, "bader_charge_e": 1.7}, "Sc": {"coordination": 5.9, "bond_A": 2.196, "bader_charge_e": 1.92}, "N": {"coordination": 5.9, "bond_A": 2.158, "bader_charge_e": -1.78}}}, "r²SCAN": {"a_A": 4.337}, "PBEsol": {"a_A": 4.326}, "LDA": {"a_A": 4.288}, "gap_eV": {"r²SCAN+rVV10": 2.04, "r²SCAN": 2.06, "PBEsol": 1.61, "LDA": 1.56, "HSE06": 2.83}, "last_filled_and_first_empty_levels'_shifts_from_the_wurtzite_phase_eV": {"HSE06": [0.68, -0.27]}}, "zinc blende": {"search": "PET-MAD relaxed 51 starts, of which 51 kept this phase, and r²SCAN+rVV10 refined 2.", "r²SCAN+rVV10": {"a_A": 4.63, "volume_per_cation_site_A3": 24.82, "by_element": {"Ga": {"coordination": 4.0, "bond_A": 1.964, "bader_charge_e": 1.62}, "Sc": {"coordination": 4.0, "bond_A": 2.076, "bader_charge_e": 1.88}, "N": {"coordination": 3.9, "bond_A": 1.999, "bader_charge_e": -1.71}}}, "r²SCAN": {"a_A": 4.64}, "PBEsol": {"a_A": 4.629}, "LDA": {"a_A": 4.587}, "gap_eV": {"r²SCAN+rVV10": 3.0, "r²SCAN": 3.0, "PBEsol": 2.55, "LDA": 2.73, "HSE06": 3.82}, "last_filled_and_first_empty_levels'_shifts_from_the_wurtzite_phase_eV": {"HSE06": [-0.18, -0.14]}}}, "r²SCAN+rVV10_structure_of_the_wurtzite_phase": {"cell_A": [[9.944, 0.0, 0.0], [0.0, 11.483, 0.0], [0.0, 0.0, 10.382]], "fractional_positions": {"Ga": "0.9987 0.0052 0.9981; 0.1698 0.2468 0.9984; 0.9943 0.0039 0.5046; 0.1560 0.2534 0.5044; 0.9958 0.1691 0.7533; 0.1644 0.4149 0.7535; 0.9946 0.6685 0.2555; 0.1592 0.9186 0.2540; 0.9937 0.4960 0.5069; 0.9965 0.6680 0.7468; 0.1620 0.9194 0.7499; 0.3354 0.1694 0.2592; 0.5056 0.4089 0.2576; 0.5095 0.2492 0.5018; 0.3389 0.4961 0.0065; 0.5017 0.7485 0.0018; 0.5072 0.9229 0.2545; 0.5026 0.9136 0.7498; 0.8301 0.2492 0.9990; 0.6674 0.1631 0.2563; 0.6732 0.0018 0.5038; 0.8338 0.2493 0.5060; 0.6726 0.1649 0.7496; 0.8324 0.4150 0.7517; 0.6608 0.4979 0.9994; 0.8349 0.9163 0.2552; 0.6773 0.4996 0.5042; 0.8327 0.7491 0.5040; 0.6720 0.6678 0.7542; 0.8373 0.9199 0.7479", "Sc": "0.9986 0.1612 0.2468; 0.1634 0.4134 0.2415; 0.9975 0.4975 0.9874; 0.1596 0.7548 0.0006; 0.1584 0.7517 0.4951; 0.3316 0.0002 0.0048; 0.5008 0.2534 0.0015; 0.3331 0.0027 0.4859; 0.3307 0.1644 0.7386; 0.5052 0.4178 0.7416; 0.3356 0.6689 0.2399; 0.3306 0.4941 0.4909; 0.5089 0.7515 0.4993; 0.3324 0.6661 0.7550; 0.6699 0.0007 0.9960; 0.8292 0.4148 0.2487; 0.8340 0.7542 0.9937; 0.6702 0.6663 0.2445", "N": "0.9972 0.9912 0.1864; 0.1750 0.2403 0.1867; 0.9956 0.1665 0.4481; 0.1500 0.4127 0.4416; 0.9993 0.0050 0.6925; 0.1527 0.2546 0.6926; 0.9992 0.1715 0.9445; 0.1779 0.4111 0.9460; 0.9956 0.5100 0.1862; 0.1566 0.7549 0.2041; 0.9872 0.6580 0.4453; 0.1512 0.9248 0.4401; 0.9987 0.4997 0.7002; 0.1582 0.7545 0.6989; 0.9982 0.6665 0.9325; 0.1580 0.9260 0.9381; 0.3334 0.0014 0.2128; 0.5021 0.2442 0.2046; 0.3315 0.1832 0.4514; 0.5163 0.4127 0.4485; 0.3336 0.9876 0.6899; 0.5119 0.2434 0.6902; 0.3303 0.1682 0.9382; 0.4985 0.4237 0.9405; 0.3447 0.4906 0.1996; 0.5046 0.7640 0.1918; 0.3347 0.6685 0.4423; 0.5147 0.9238 0.4412; 0.3235 0.4954 0.6903; 0.5102 0.7494 0.6989; 0.3359 0.6623 0.9617; 0.4993 0.9078 0.9383; 0.6712 0.0013 0.1980; 0.8244 0.2437 0.1867; 0.6723 0.1652 0.4455; 0.8344 0.4117 0.4507; 0.6695 0.9994 0.6943; 0.8334 0.2502 0.6945; 0.6720 0.1705 0.9360; 0.8200 0.4110 0.9408; 0.6561 0.4938 0.1869; 0.8409 0.7567 0.1936; 0.6781 0.6603 0.4436; 0.8345 0.9159 0.4459; 0.6805 0.5075 0.6919; 0.8338 0.7537 0.6952; 0.6606 0.6614 0.9452; 0.8432 0.9247 0.9336"}}, "run_times": ["one phase's search with PET-MAD, and its r²SCAN+rVV10 relaxations in our DFT code, 3 runs (96 atoms): 124 to 133 s each on 4 vCPUs (AMD EPYC).", "one phase's search with PET-MAD, and its r²SCAN+rVV10 relaxations in our DFT code, 3 runs (96 atoms): 114 to 136 s each on 8 vCPUs (AMD EPYC).", "one route's r²SCAN+rVV10 relaxations and elastic bands in our DFT code, with starts and steps from PET-MAD (96 atoms): 769 s on 4 vCPUs (AMD EPYC).", "r²SCAN+rVV10 single points in our DFT code, with a search for lower electronic states and Bader charges (96 atoms): 606 s on 8 vCPUs (AMD EPYC).", "the phases, bands and saddle relaxed again in r²SCAN, in our DFT code, with steps from PET-MAD (96 atoms): 1,073 s on 4 vCPUs (AMD EPYC).", "r²SCAN single points in our DFT code, with a search for lower electronic states (96 atoms): 401 s on 8 vCPUs (AMD EPYC).", "the phases, bands and saddle relaxed again in PBEsol, in our DFT code, with steps from PET-MAD (96 atoms): 416 s on 4 vCPUs (AMD EPYC).", "PBEsol single points in our DFT code, with a search for lower electronic states (96 atoms): 79 s on 8 vCPUs (AMD EPYC).", "the phases, bands and saddle relaxed again in LDA, in our DFT code, with steps from PET-MAD (96 atoms): 608 s on 4 vCPUs (AMD EPYC).", "LDA single points in our DFT code, with a search for lower electronic states (96 atoms): 74 s on 8 vCPUs (AMD EPYC).", "HSE06 single points in our DFT code, with a search for lower electronic states (96 atoms): 60 s on one H200."]}